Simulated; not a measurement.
{"formula": "Zr4RhCu", "space_group": "I422", "property": "electric field gradients and quadrupole couplings", "method": {"name": "r²SCAN", "program": "dft", "known_error": "In our tests on 74 crystals, 83 quadrupole couplings of various elements lay typically 10% from the measured ones, and within 25% four times in five, though small ones can be far off."}, "notes": ["The gradients are for atoms at rest. Vzz is the tensor's principal value of largest size. A coupling is the size of eQVzz/h, for the isotope's tabulated quadrupole moment Q (Stone, IAEA, INDC(NDS)-0833, 2021)."], "caution": "Some of these results are doubtful; see the notes after them.", "structure": {"cell": {"a": 6.603, "c": 5.315}, "sites": [["Zr", "8j", 0.3383, 0.8383, 0.25], ["Rh", "2a", 0, 0, 0], ["Cu", "2b", 0, 0, 0.5]], "relaxed_in": "r²SCAN", "starting_structure": "a calculated one, made by putting other elements into a structure from the Materials Project or the Crystallography Open Database and relaxing it with the learned potential PET-OMat"}, "values": {"sites": {"Zr": {"Vzz_1e21_V_per_m2": -7.34, "asymmetry": 0.63, "isotope": "91Zr", "quadrupole_coupling_size_MHz": 31.3, "highest_NQR_line_MHz": 8.79}, "Rh": {"Vzz_1e21_V_per_m2": -4.81, "asymmetry": 0.0}, "Cu": {"Vzz_1e21_V_per_m2": -0.89, "asymmetry": 0.0, "Vzz_axis": "along c (towards a neighbouring Rh)", "isotope": "63Cu", "quadrupole_coupling_size_MHz": 4.74, "highest_NQR_line_MHz": 2.37}}}, "ground_state": {"method": "r²SCAN", "program": "dft", "energy_above_hull_meV_per_atom": 12, "magnetic_order": "none"}, "notes_on_the_results": {"notes": ["By Löwdin's projections, Cu's d orbitals hold 9.61 electrons, and dxy + dx²−y² − (dxz + dyz)/2 − dz² is +0.03, with z along the axis of Vzz. These counts move charge from anions to cations, so they compare only between sites with like neighbours, and to about 0.03 electron. A positive imbalance makes Vzz more positive, but uneven p orbitals, which aren't counted, often outweigh it.", "At Zr and Rh, a coarser mesh of k-points may change the gradient by up to a quarter, or by 0.04 × 10²¹ V/m² where it is small.", "The remaining notes are on the crystal's structure and ground state.", "The crystal lies 12 meV per atom above another structure of this formula, one from our own calculations in space group P4/nbm."]}, "run_times": {"this_property": ["r²SCAN single point with electric field gradients (6 atoms, 16×16×16 k-mesh): 12 s on 16 vCPUs (AMD EPYC).", "r²SCAN single point with electric field gradients (6 atoms, 12×12×12 k-mesh): 32 s on 4 vCPUs (AMD EPYC).", "r²SCAN single point (6 atoms, 768 k-points): 26 s on 4 vCPUs (AMD EPYC).", "Together these used 7.1 vCPU-minutes."]}}